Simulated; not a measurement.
{"formula": "Tl2SrCrCl6", "space_group": "P-1", "property": "relaxed structure and formation energy", "method": {"name": "r²SCAN+U+rVV10 (U = 1 eV on Cr)", "program": "our DFT code", "known_error": "On oxides and halides with a U in our tests, it missed measured formation enthalpies by 0.03 eV per atom and volumes by 2% on average. Its competing phases and elements may have used any of our builds. Put on one zero, their energies agreed within 0.13 meV per atom in nine of ten, but about one magnetic run in fifty ended in another state."}, "notes": ["A learned potential took the relaxation's first steps, and DFT finished it. No distortion of lower symmetry was looked for, except any that an order of spins or orbitals brings, so the crystal may be unstable against one.", "The values with spin–orbit coupling rest on a further run, with no atom moved and the spins started along c. All the others leave it out. In our tests on six compounds, our DFT code and VASP differed by 0.01 eV per atom on average in the coupling's effect on the formation energy.", "The hull is built from a list of measured and predicted phases of these elements, in the same method. Most of those were relaxed by a learned potential and then loosely by DFT, which in a few left the potential's cell as it was.", "The energies of the metals with a U, and of O₂, F₂ and Cl₂, each have a shift that is fitted to measured formation enthalpies.", "A label such as Cl1 counts that element's sites, in the structure's order.", "Our list of phases has no other structure of this formula, so none was compared.", "In our tests on five chlorides and bromides, the gap in r²SCAN with a U was up to 1.5 eV too narrow.", "r²SCAN+U+rVV10 can choose the wrong magnetic order, or give one to a crystal that really has none."], "caution": "Some of these results are doubtful; see the notes after them.", "structure": {"cell": {"a": 7.102, "b": 7.12, "c": 7.392, "alpha": 118.49, "beta": 116.92, "gamma": 90.33}, "sites": [["Tl", "2i", 0.2702, 0.7372, 0.5003], ["Sr", "1a", 0, 0, 0], ["Cr", "1e", 0.5, 0.5, 0], ["Cl", "2i", 0.1826, 0.3252, 0.9611], ["Cl", "2i", 0.2827, 0.2909, 0.5041], ["Cl", "2i", 0.3506, 0.8053, 0.0144]], "relaxed_in": "r²SCAN+U+rVV10 (U = 1 eV on Cr)", "before_relaxation": {"source": "a calculated one from the Alexandria database", "space_group": "P-1", "cell": {"a": 7.184, "b": 7.209, "c": 7.624, "alpha": 118.02, "beta": 117.11, "gamma": 90.3}, "sites": [["Tl", "2i", 0.2737, 0.7315, 0.5007], ["Sr", "1a", 0, 0, 0], ["Cr", "1e", 0.5, 0.5, 0], ["Cl", "2i", 0.1854, 0.3238, 0.9566], ["Cl", "2i", 0.2796, 0.2874, 0.4924], ["Cl", "2i", 0.3507, 0.7987, 0.0115]]}}, "values": {"formation_energy_eV_per_atom": -1.693, "energy_above_hull_meV_per_atom": 52, "band_gap_eV": 1.55, "gap_is_direct": false, "least_direct_gap_eV": 1.61, "density_g_per_cm3": 4.5, "volume_Å3_per_atom": 28.09, "magnetic_order": "ferromagnetic", "kind_of_order_is_decided_in_this_method": false, "net_moment_μB_per_formula_unit": 4.0, "formation_energy_with_spin_orbit_eV_per_atom": -1.655, "band_gap_with_spin_orbit_eV": 1.55, "dimensions_of_bonding": 3, "is_polar": false, "nearest_neighbours_Å": {"Cr–Cl": 2.4, "Sr–Cl": 2.83, "Tl–Cl": 3.19}, "neighbours": {"Tl": "6 Cl at 3.19 to 3.38 Å [2 more Cl at 3.91 to 3.93 Å]", "Sr": "6 Cl (2 at 2.83 and 4 at 2.84 Å) [SrCl₆ octahedron, angles 86 to 94°]", "Cr": "6 Cl (4 at 2.40 and 2 at 2.77 Å) [CrCl₆ octahedron, uneven bonds]", "Cl1": "1 Cr at 2.40 Å, 1 Sr at 2.84 Å and 2 Tl at 3.28 and 3.38 Å", "Cl2": "1 Cr at 2.77 Å, 1 Sr at 2.83 Å and 2 Tl at 3.19 and 3.20 Å", "Cl3": "1 Cr at 2.40 Å, 1 Sr at 2.84 Å and 2 Tl at 3.28 and 3.36 Å"}, "lowest_mixture_of_other_formulas": [{"formula": "TlCrCl3", "space_group": "P2_1/c", "share_of_atoms": 0.5, "formation_energy_eV_per_atom": -1.304, "structure_is_from": "our own calculations"}, {"formula": "TlSr2Cl5", "space_group": "P2_1/c", "share_of_atoms": 0.4, "formation_energy_eV_per_atom": -2.442, "structure_is_from": "the Materials Project"}, {"formula": "TlCl", "space_group": "Pm-3m", "share_of_atoms": 0.1, "formation_energy_eV_per_atom": -1.158, "structure_is_from": "the Materials Project"}], "energy_above_that_mixture_meV_per_atom": 52}, "notes_on_the_results": {"notes": ["Another state ties with parallel spins, which are shown by convention.", "Through its 6 Cl, Tl shares edges with 3 Tl, 2 Sr and 2 Cr, and corners with 2 Sr and 2 Cr. Through its 6 Cl, Sr shares edges with 4 Tl, and corners with 4 Tl and 6 Cr. Through its 6 Cl, Cr shares edges with 4 Tl, and corners with 4 Tl and 6 Sr.", "The formation energy is relative to hcp Tl, fcc Sr (ferromagnetic in r²SCAN+rVV10, unlike the real metal; the moments lower that metal by about 8 meV per Sr atom), Cr's fitted energy and Cl₂'s fitted energy.", "The magnetic order is undecided, since the lowest states are too close to rank with confidence. The spins lie 7.1 Å or more apart and hardly couple, so they would be paramagnetic at all but the lowest temperatures.", "Occupations of the d shells' natural orbitals, out of 1 for each spin, with U = 1 eV on Cr: Cr, majority 0.99 × 3, 0.98, 0.26 and minority 0.17, 0.08, 0.05, 0.04 × 2.", "The electrons with a U may settle in several states, and this is the lowest that a search found in this cell.", "The band gap is indirect, from the zone-boundary point k = (0.5, 0, 0) to Γ. Both edges of the gap belong to the majority spin. The least direct gap within one spin lies at a point near k = (0.02, 0, 0.2). Here k is in the reciprocal axes of the conventional cell."]}, "run_times": {"relaxation_and_ground_state": ["The learned potential PET-OMat, first guess at the structure, which DFT may not use (10 atoms): 9 s on 4 vCPUs (AMD EPYC).", "Our DFT code, r²SCAN+U+rVV10 single point, 15 runs (spin-polarised): from 5 s to 16 s (both of those: 20 atoms, 24 k-points, light settings) on 16 vCPUs, summing to 2.6 min.", "Our DFT code, r²SCAN+U+rVV10 single point, 2 runs (10 atoms, 3×3×3 k-mesh, spin-polarised, light settings): 14 to 18 s each on 4 vCPUs (Intel Xeon).", "Our DFT code, r²SCAN+U+rVV10 search for the lowest filling of the orbitals, 2 runs (10 atoms, 12 k-points, spin-polarised, light settings): 30 to 41 s each on 4 vCPUs (Intel Xeon).", "Our DFT code, r²SCAN+U+rVV10 relaxation, 4 runs (spin-polarised): from 11 s (10 atoms, 150 k-points, 2 steps) to 30 s (10 atoms, 180 k-points, 2 steps) on 16 vCPUs, summing to 87 s.", "Our DFT code, r²SCAN+U+rVV10 single point with band energies, 4 runs (10 atoms, spin-polarised): from 9 s (180 k-points, bands at 15 k-points) to 37 s (180 k-points, bands at 157 k-points) on 16 vCPUs, summing to 91 s.", "Our DFT code, r²SCAN+U+rVV10+SOC single point with band energies (10 atoms, 3×3×3 k-mesh, bands at 16 k-points): 27 s on 16 vCPUs (Intel Xeon).", "Together these used 1.7 vCPU-hours."]}}